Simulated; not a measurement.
{"formula": "Li2ZrTeO6", "space_group": "R3", "property": "effective masses", "method": {"name": "r²SCAN without spin–orbit coupling or phonons, as the bare bands' conductivity masses, averaged over each edge's carriers at 300 K", "program": "The DFT code and BoltzTraP2 26.3.1", "known_error": "We have no test on bands as narrow as its holes', whose masses depend strongly on the functional, and whose real carriers often hop as small polarons, while in our tests the electrons' masses of 12 semiconductors were 8% off HSE06's."}, "notes": ["A carrier's mass is the harmonic mean over directions.", "The distance to the next band is the least at one k-point, among the states within 0.1 eV of the edge.", "Coordinates of k are in the reciprocal axes of the conventional cell.", "The remaining notes are on the crystal's structure and ground state.", "The gap in r²SCAN is typically 20 to 30% too narrow, by our tests."], "caution": "Some of these results are doubtful; see the notes after them.", "values": {"electron_mass_mₑ": 0.79, "electron_masses_by_direction_mₑ": {"in the ab plane": 0.85, "along c": 0.7}, "electron_density_of_states_mass_mₑ": 1.7, "effective_density_of_conduction_states_at_300_K_per_cm3": 5.5e+19, "conduction_bottom_at": "zone-boundary point k = (0, 0.5, 1)", "distance_to_the_next_conduction_band_eV": 2.09, "hole_mass_mₑ": 3.6, "hole_masses_by_direction_mₑ": {"in the ab plane": 4.3, "along c": 2.7}, "hole_density_of_states_mass_mₑ": 12, "effective_density_of_valence_states_at_300_K_per_cm3": 1.1e+21, "valence_top_at": "zone-boundary point k = (0.5, 0, 0.5)", "distance_to_the_next_valence_band_eV": 0.01}, "structure": {"cell": {"a": 5.167, "c": 13.898}, "sites": [["Li", "3a", 0, 0, 0], ["Li", "3a", 0, 0, 0.5111], ["Zr", "3a", 0, 0, 0.7254], ["Te", "3a", 0, 0, 0.2211], ["O", "9b", 0.0359, 0.7083, 0.2951], ["O", "9b", 0.048, 0.3608, 0.8025]], "relaxed_in": "r²SCAN", "starting_structure": "a measured one from the Crystallography Open Database"}, "ground_state": {"method": "r²SCAN", "program": "dft", "energy_above_hull_meV_per_atom": 0, "magnetic_order": "none"}, "notes_on_the_results": {"notes": ["HSE06 puts the valence top near k = (0.39, −0.08, 0.38), so the holes' masses may differ from these.", "The remaining notes are on the crystal's structure and ground state.", "The crystal's relaxation moved far from the starting structure."]}, "run_times": {"this_property": ["r²SCAN single point with band energies, 2 runs (10 atoms, 98 k-points): 8 s (bands at 1 k-point) and 11 s (bands at 78 k-points) on 4 vCPUs (AMD EPYC).", "r²SCAN single point with band energies, 4 runs (10 atoms, 98 k-points): from 10 s (bands at 305 k-points) to 14 s (bands at 320 k-points) on 16 vCPUs (AMD EPYC), summing to 47 s.", "BoltzTraP2, band interpolation and Boltzmann transport (10 atoms, 6 bands, 603 irreducible k-points): 8 s on 4 vCPUs (AMD EPYC).", "Together these used 14 vCPU-minutes."]}}